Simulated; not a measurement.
{"formula": "Ta5NbMo4", "space_group": "P4/mmm", "property": "plasma frequency and Fermi velocity", "method": {"name": "r²SCAN", "program": "The DFT code and BoltzTraP2 26.3.1", "known_error": "In our tests on 28 metals, its plasma frequencies missed the measured ones by 13% in the median and were mostly too high, most of all in the magnets Fe and FeSn, at 1.7 and 2.6 times the measured."}, "notes": ["BoltzTraP2 interpolated the bands from 814 irreducible k-points. The sums over the Fermi surface are at 300 K, without spin–orbit coupling. The plasma frequency is Drude's, unscreened. All electrons are taken to have one mean free path λ, which isn't calculated. Correlations that make electrons heavier are left out."], "values": {"plasma_frequency_eV": 6.69, "rms_fermi_velocity_1e5_m_per_s": 5.82, "resistivity_times_mean_free_path_1e-16_ohm_m2": 7.18, "lowest_plasma_frequency_eV": 5.3, "highest_plasma_frequency_eV": 7.29, "resistivity_times_mean_free_path_along_best_axis_1e-16_ohm_m2": 6.01, "resistivity_times_mean_free_path_along_worst_axis_1e-16_ohm_m2": 11.8}, "structure": {"cell": {"a": 3.226, "c": 16.246}, "sites": [["Ta", "1a", 0, 0, 0], ["Ta", "2g", 0, 0, 0.1972], ["Ta", "2g", 0, 0, 0.3933], ["Nb", "1d", 0.5, 0.5, 0.5], ["Mo", "2h", 0.5, 0.5, 0.0987], ["Mo", "2h", 0.5, 0.5, 0.2974]], "relaxed_in": "r²SCAN", "starting_structure": "a calculated one from the Alexandria database"}, "ground_state": {"method": "r²SCAN", "program": "dft", "energy_above_hull_meV_per_atom": 13, "magnetic_order": "none"}, "notes_on_the_results": {"notes": ["The plasma frequency is 7.29 eV in the ab plane and 5.30 along c, with a root mean square of 6.69. On their own k-mesh, these sums have 0.85 states per eV and atom at the Fermi level.", "The resistivity times λ is 6.01 × 10⁻¹⁶ Ω m² in the ab plane and 11.8 along c, with a harmonic mean of 7.18."]}, "run_times": {"this_property": ["r²SCAN single point with band energies (10 atoms, 288 k-points, bands at 56 k-points): 15 s on 4 vCPUs (AMD EPYC).", "r²SCAN single point with band energies, 6 runs (10 atoms, 288 k-points): from 9 s (bands at 132 k-points) to 22 s (bands at 814 k-points) on 16 vCPUs (AMD EPYC), summing to 98 s.", "BoltzTraP2, band interpolation and Boltzmann transport, 4 runs (10 atoms, 15 bands): from 8 s (132 irreducible k-points) to 13 s (814 irreducible k-points) on 4 vCPUs (AMD EPYC), summing to 38 s.", "Together these used 30 vCPU-minutes."]}}